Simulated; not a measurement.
{"material": "C49-TiSi₂ on CdS(0001)", "family": "semiconductors under one contact", "design": {"semiconductor": "CdS", "face": "(0001)", "contact": "C49-TiSi2"}, "name": "C49-TiSi₂ on CdS(0001)", "semiconductor": "CdS", "semiconductor_face": "(0001)", "contact": "C49-TiSi2", "contact_structure": "C49", "contact_space_group": "Cmcm", "spin": "none, so any magnetic order is left out", "terminating_element": null, "segregated_element": null, "method": "Periodic cells of alternating semiconductor and contact, each with two interfaces and its own orientation of the contact, which takes the strain. The learned potential PET-MAD chose each cell's endings and arrangement. Our DFT code then relaxed all but the semiconductor's middle in r²SCAN (PAW, 480 eV). A barrier joins r²SCAN's Fermi level to the bulk's HSE06 band edges through the electrostatic potential in that middle, with spin–orbit coupling in the valence edge. It is the named face's, and the interface energy is the mean of that face's and the opposite one's. The interface energy is against the bulk semiconductor and the strained contact, whose strain energy is the learned potential's, at the chemical potentials given, which are in the middle of any range that is left free, and against the pure element for any added atoms. That with no reservoir has each cell at the potentials that favour it least, of those that the two crystals allow. A relaxation has settled once its forces are under 0.12 eV/Å and the next step promises under 0.03 eV, or once they are under 0.35 eV/Å and two steps have gained under 0.03 eV.", "check_against_measurements": {"summary": "The calculated electron barriers were compared with 84 published values, for cleanly laid metals and a few silicides on 16 semiconductors, and their difference between two semiconductors under one contact was 0.42 eV off (root mean square), or 0.38 eV without two partly finished cases. Diamond, SiC, GaN and ZnO were then set aside, as their barriers had been 0.6 to 1.2 eV off in separate checks of changing the contact, and on the other eleven it was 0.30 eV off, against 0.58 eV for predicting none, with barriers that were 0.16 eV too low on average, and nearly 0.4 eV on ZnS, ZnTe and CdTe. The difference between two contacts on one III–V crystal was worse than predicting none, and so was that between two nitrides or other such compounds on Si or Ge. On Ge, counting a later comparison, six of the seven contacts that were calculated under 0.35 eV measure 0.49 to 0.60. The ordered alloys, InAs, GaSb, AlSb, AlP, BP, BAs, BeTe, CdSe, the polar faces of CdS, compound contacts on any of these but Si and Ge, hole barriers, interface energies and the effect of changing the face are unchecked.", "properties": {"electron barrier": {"bar": "missed, with an error in a change of 0.42 eV, against a bar of 0.40 and 1.50 for predicting no change, once two partly finished cases are counted", "least_change_taken_as_resolved": "0.45 eV"}}, "failed": {"a barrier's change between two contacts on one III–V crystal": "an error in a change of 0.22 eV, against a bar of 0.40 and 0.17 for predicting no change", "a barrier's change between two nitrides or other such compounds on Si or Ge": "an error in a change of 0.36 eV, against a bar of 0.40 and 0.26 for predicting no change"}}, "notes": ["on this polar face the barrier is rough, as the potential's slope in the semiconductor's middle is followed in a straight line to the face", "every interface is clean and at 0 K; the search lets the outer 3 to 4 Å of each crystal mix, which for a reactive metal can take up most or all of the contact, as that may be only 11 Å thick", "the search is short and can miss the lowest arrangement, and the barriers have no image lowering or band bending", "the k-mesh is shifted to leave out the zone's centre, so states at a band's very edge aren't sampled; a negative barrier means that the Fermi level lies in the band, and its size is rough", "VASP supplied the band edges' small steps from the k-mesh to the true extrema, and the spin–orbit shift", "the search could add or remove outer atoms, so the element that meets the contact needn't be the one that usually ends this face"], "caution": "Some of these results are doubtful; see the notes after them.", "electron_barrier_eV": 0.11, "hole_barrier_eV": 2.05, "hse06_band_gap_eV": 2.16, "interface_energy_J_per_m2": -0.3, "interface_energy_with_no_reservoir_J_per_m2": 0.91, "values_are": "means over the cells", "cells_without_a_result": 0, "barrier_standard_error_eV": 0.1, "barrier_standard_error_is": "from the 0.14 eV by which such a contact's cells usually scatter", "chemical_potentials_against_the_elements_eV": {"Cd": -0.81, "S": -0.81, "Ti": -0.83, "Si": -0.41}, "cells": [{"contact_face": "(010)", "contact_strains_percent": [2.4, -2.5], "area_angstrom2": 75.3, "formula": "Cd35S43Si60Ti36", "electron_barrier_eV": 0.13, "hole_barrier_eV": 2.03, "interface_energy_J_per_m2": -0.33, "rough_electron_barrier_at_the_opposite_face_eV": 0.13, "k_mesh": [4, 4, 1], "largest_force_eV_per_angstrom": 0.058, "relaxation_settled": true, "thickest_mixed_layer_angstrom": 0.0, "contact_atoms": 96, "contact_atoms_over_3.6_angstrom_from_the_semiconductors": 60, "structure_from_the_learned_potential": {"lattice_angstrom": [[0.0, 7.223, 0.0], [-10.426, -3.612, 0.0], [-5.007, -5.084, 44.477]], "species": ["Si", "Si", "Si", "Si", "Si", "Si", "Si", "Si", "Si", "Si", "Si", "Si", "Ti", "Ti", "Ti", "Ti", "Ti", "Ti", "S", "S", "S", "S", "S", "S", "S", "Cd", "Cd", "Cd", "Cd", "Cd", "S", "S", "S", "S", "S", "Cd", "Cd", "Cd", "Cd", "Cd", "S", "S", "S", "S", "S", "Cd", "Cd", "Cd", "Cd", "Cd", "S", "S", "S", "S", "S", "Cd", "Cd", "Cd", "Cd", "Cd", "S", "S", "S", "S", "S", "Cd", "Cd", "Cd", "Cd", "Cd", "S", "S", "S", "S", "S", "Cd", "Cd", "Cd", "Cd", "Cd", "S", "S", "S", "S", "S", "Cd", "Cd", "Cd", "Cd", "Cd", "S", "S", "S", "S", "S", "S", "Ti", "Ti", "Ti", "Ti", "Ti", "Ti", "Si", "Si", "Si", "Si", "Si", "Si", "Si", "Si", "Si", "Si", "Si", "Si", "Ti", "Ti", "Ti", "Ti", "Ti", "Ti", "Si", "Si", "Si", "Si", "Si", "Si", "Si", "Si", "Si", "Si", "Si", "Si", "Ti", "Ti", "Ti", "Ti", "Ti", "Ti", "Si", "Si", "Si", "Si", "Si", "Si", "Si", "Si", "Si", "Si", "Si", "Si", "Ti", "Ti", "Ti", "Ti", "Ti", "Ti", "Si", "Si", "Si", "Si", "Si", "Si", "Si", "Si", "Si", "Si", "Si", "Si", "Ti", "Ti", "Ti", "Ti", "Ti", "Ti"], "cartesian_positions_angstrom": [[-8.65, 1.747, -16.624], [-10.394, 3.549, -16.634], [-1.702, 5.351, -16.634], [-5.171, 1.744, -16.62], [-1.701, 1.74, -16.634], [-10.395, -0.066, -16.628], [-3.427, -0.066, -16.614], [-3.434, 3.55, -16.611], [-8.645, -1.87, -16.588], [-6.909, -0.065, -16.573], [-5.176, 5.354, -16.576], [-6.913, 3.558, -16.565], [-10.411, 1.756, -14.646], [-10.415, -1.891, -14.629], [-3.419, 1.745, -14.624], [-6.903, 1.749, -14.598], [-3.406, 5.348, -14.608], [-6.91, -1.848, -14.468], [-8.752, 0.007, -13.77], [-5.017, 0.007, -13.729], [-8.787, 3.501, -13.685], [-5.093, 3.449, -13.673], [-1.715, 3.498, -13.652], [-1.659, -0.081, -13.617], [-6.991, -1.832, -11.854], [-10.127, 2.89, -11.462], [-6.524, 2.922, -11.277], [-0.985, 4.074, -11.229], [-5.442, 0.155, -11.19], [-8.299, 0.51, -11.213], [-4.177, -0.028, -9.015], [-0.005, 0.048, -9.03], [-2.1, 3.598, -9.005], [-6.231, 3.569, -8.774], [-8.376, 0.015, -8.715], [-2.052, 6.0, -8.086], [-4.165, 2.333, -8.046], [-6.242, -1.232, -8.038], [-0.056, 2.402, -8.027], [-8.382, 2.471, -8.012], [-10.426, -1.204, -5.5], [-6.256, -1.204, -5.5], [-8.341, 2.408, -5.5], [-2.085, 6.019, -5.5], [-4.17, 2.408, -5.5], [-8.341, 0.0, -4.666], [-4.17, 0.0, -4.666], [-6.256, 3.612, -4.666], [0.0, 0.0, -4.666], [-2.085, 3.612, -4.666], [-8.341, 0.0, -2.112], [-4.17, 0.0, -2.112], [-6.256, 3.612, -2.112], [0.0, 0.0, -2.112], [-2.085, 3.612, -2.112], [-10.426, -1.204, -1.277], [-6.256, -1.204, -1.277], [-8.341, 2.408, -1.277], [-2.085, 6.019, -1.277], [-4.17, 2.408, -1.277], [-10.426, -1.204, 1.277], [-6.256, -1.204, 1.277], [-8.341, 2.408, 1.277], [-2.085, 6.019, 1.277], [-4.17, 2.408, 1.277], [-8.341, 0.0, 2.112], [-4.17, 0.0, 2.112], [-6.256, 3.612, 2.112], [0.0, 0.0, 2.112], [-2.085, 3.612, 2.112], [-8.341, 0.0, 4.666], [-4.17, 0.0, 4.666], [-6.256, 3.612, 4.666], [0.0, 0.0, 4.666], [-2.085, 3.612, 4.666], [-10.426, -1.204, 5.5], [-6.256, -1.204, 5.5], [-8.341, 2.408, 5.5], [-2.085, 6.019, 5.5], [-4.17, 2.408, 5.5], [-4.129, 2.41, 8.06], [-2.113, 6.039, 8.063], [-6.289, -1.218, 8.066], [-10.402, -1.222, 8.07], [-8.338, 2.468, 8.08], [-8.345, 0.046, 8.807], [-2.049, 3.628, 8.819], [-4.21, 0.004, 8.839], [-6.211, 3.616, 8.917], [-0.03, 0.016, 8.965], [-5.061, 3.87, 11.344], [-1.416, 0.269, 11.344], [-4.911, 0.251, 11.358], [-1.546, 3.864, 11.369], [-8.468, 3.901, 11.367], [-8.442, 0.259, 11.388], [-3.233, 2.066, 12.311], [-3.228, 5.687, 12.312], [-6.722, -1.56, 12.319], [-10.176, -1.565, 12.324], [-6.722, 2.095, 12.321], [-10.174, 2.101, 12.326], [-3.24, 3.876, 14.3], [-3.229, 0.264, 14.303], [-6.708, 0.266, 14.303], [-10.186, 0.267, 14.306], [-4.974, 2.07, 14.313], [-4.973, -1.542, 14.314], [-1.497, 5.682, 14.317], [-6.714, 3.877, 14.32], [-1.498, 2.07, 14.319], [-10.183, -3.346, 14.326], [-8.448, 2.072, 14.326], [-8.448, -1.54, 14.33], [-4.97, 3.874, 16.3], [-8.446, 3.874, 16.31], [-1.499, 0.262, 16.304], [-4.971, 0.262, 16.297], [-8.446, 0.263, 16.301], [-1.497, 3.874, 16.298], [-3.235, 5.68, 16.907], [-6.708, -1.542, 16.909], [-10.186, -1.542, 16.91], [-3.235, 2.069, 16.907], [-6.708, 2.068, 16.91], [-10.186, 2.068, 16.911], [-4.97, -1.541, 18.518], [-8.446, -1.541, 18.518], [-1.497, 2.071, 18.518], [-4.97, 2.07, 18.518], [-8.446, 2.07, 18.519], [-1.497, 5.682, 18.518], [-3.232, 0.264, 19.108], [-6.707, 0.264, 19.109], [-10.183, 0.264, 19.109], [-3.232, 3.876, 19.109], [-6.707, 3.876, 19.11], [-10.184, -3.347, 19.109], [-4.97, 0.268, 21.093], [-8.446, 0.268, 21.093], [-1.495, 3.88, 21.093], [-4.97, 3.88, 21.093], [-8.446, 3.88, 21.092], [-1.495, 0.268, 21.093], [-3.231, 5.685, 21.095], [-6.707, -1.538, 21.095], [-10.183, -1.538, 21.094], [-3.231, 2.074, 21.095], [-6.707, 2.074, 21.095], [-10.183, 2.074, 21.095], [-4.968, -1.542, 23.079], [-8.447, -1.542, 23.078], [-1.494, 2.07, 23.079], [-4.968, 2.069, 23.078], [-8.447, 2.07, 23.078], [-1.494, 5.682, 23.08], [-3.229, 0.265, 23.68], [-6.708, 0.264, 23.678], [-10.184, 0.265, 23.674], [-3.232, 3.876, 23.675], [-6.709, 3.876, 23.677], [-10.186, -3.347, 23.678], [-4.965, 0.266, 25.284], [-8.45, 0.266, 25.286], [-1.493, 3.879, 25.285], [-4.966, 3.878, 25.284], [-8.452, 3.879, 25.284], [-1.492, 0.267, 25.293], [-3.219, 2.079, 25.89], [-6.71, 2.072, 25.865], [-10.188, 2.067, 25.897], [-3.221, 5.679, 25.895], [-6.71, -1.54, 25.868], [-10.19, -1.533, 25.897]]}, "structure_relaxed_in_r2scan": {"lattice_angstrom": [[0.0, 7.223, 0.0], [-10.426, -3.612, 0.0], [-5.011, -5.088, 44.467]], "species": ["Si", "Si", "Si", "Si", "Si", "Si", "Si", "Si", "Si", "Si", "Si", "Si", "Ti", "Ti", "Ti", "Ti", "Ti", "Ti", "S", "S", "S", "S", "S", "S", "S", "Cd", "Cd", "Cd", "Cd", "Cd", "S", "S", "S", "S", "S", "Cd", "Cd", "Cd", "Cd", "Cd", "S", "S", "S", "S", "S", "Cd", "Cd", "Cd", "Cd", "Cd", "S", "S", "S", "S", "S", "Cd", "Cd", "Cd", "Cd", "Cd", "S", "S", "S", "S", "S", "Cd", "Cd", "Cd", "Cd", "Cd", "S", "S", "S", "S", "S", "Cd", "Cd", "Cd", "Cd", "Cd", "S", "S", "S", "S", "S", "Cd", "Cd", "Cd", "Cd", "Cd", "S", "S", "S", "S", "S", "S", "Ti", "Ti", "Ti", "Ti", "Ti", "Ti", "Si", "Si", "Si", "Si", "Si", "Si", "Si", "Si", "Si", "Si", "Si", "Si", "Ti", "Ti", "Ti", "Ti", "Ti", "Ti", "Si", "Si", "Si", "Si", "Si", "Si", "Si", "Si", "Si", "Si", "Si", "Si", "Ti", "Ti", "Ti", "Ti", "Ti", "Ti", "Si", "Si", "Si", "Si", "Si", "Si", "Si", "Si", "Si", "Si", "Si", "Si", "Ti", "Ti", "Ti", "Ti", "Ti", "Ti", "Si", "Si", "Si", "Si", "Si", "Si", "Si", "Si", "Si", "Si", "Si", "Si", "Ti", "Ti", "Ti", "Ti", "Ti", "Ti"], "cartesian_positions_angstrom": [[-8.645, 1.748, -16.621], [-10.391, 3.552, -16.625], [-1.703, 5.353, -16.623], [-5.172, 1.744, -16.607], [-1.702, 1.739, -16.618], [-10.391, -0.068, -16.62], [-3.425, -0.07, -16.601], [-3.435, 3.55, -16.599], [-8.642, -1.869, -16.577], [-6.909, -0.066, -16.569], [-5.173, 5.352, -16.561], [-6.912, 3.555, -16.554], [-10.4, 1.76, -14.67], [-10.409, -1.888, -14.638], [-3.435, 1.743, -14.63], [-6.911, 1.743, -14.617], [-3.403, 5.343, -14.62], [-6.916, -1.848, -14.468], [-8.742, 0.023, -13.801], [-5.013, -0.011, -13.735], [-8.789, 3.505, -13.718], [-5.089, 3.445, -13.662], [-1.713, 3.504, -13.661], [-1.64, -0.087, -13.605], [-7.037, -1.832, -11.856], [-10.115, 2.931, -11.493], [-6.557, 2.91, -11.327], [-0.993, 4.099, -11.254], [-5.418, 0.058, -11.214], [-8.324, 0.513, -11.244], [-4.179, -0.027, -9.008], [-0.003, 0.058, -9.002], [-2.098, 3.6, -8.995], [-6.223, 3.571, -8.786], [-8.361, 0.015, -8.7], [-2.04, 5.998, -8.092], [-4.166, 2.341, -8.055], [-6.245, -1.238, -8.045], [-0.044, 2.415, -8.037], [-8.372, 2.466, -8.026], [-10.426, -1.204, -5.5], [-6.256, -1.204, -5.5], [-8.341, 2.408, -5.5], [-2.085, 6.019, -5.5], [-4.17, 2.408, -5.5], [-8.341, 0.0, -4.666], [-4.17, 0.0, -4.666], [-6.256, 3.612, -4.666], [0.0, 0.0, -4.666], [-2.085, 3.612, -4.666], [-8.341, 0.0, -2.112], [-4.17, 0.0, -2.112], [-6.256, 3.612, -2.112], [0.0, 0.0, -2.112], [-2.085, 3.612, -2.112], [-10.426, -1.204, -1.277], [-6.256, -1.204, -1.277], [-8.341, 2.408, -1.277], [-2.085, 6.019, -1.277], [-4.17, 2.408, -1.277], [-10.426, -1.204, 1.277], [-6.256, -1.204, 1.277], [-8.341, 2.408, 1.277], [-2.085, 6.019, 1.277], [-4.17, 2.408, 1.277], [-8.341, 0.0, 2.112], [-4.17, 0.0, 2.112], [-6.256, 3.612, 2.112], [0.0, 0.0, 2.112], [-2.085, 3.612, 2.112], [-8.341, 0.0, 4.666], [-4.17, 0.0, 4.666], [-6.256, 3.612, 4.666], [0.0, 0.0, 4.666], [-2.085, 3.612, 4.666], [-10.426, -1.204, 5.5], [-6.256, -1.204, 5.5], [-8.341, 2.408, 5.5], [-2.085, 6.019, 5.5], [-4.17, 2.408, 5.5], [-4.131, 2.425, 8.039], [-2.11, 6.054, 8.042], [-6.29, -1.206, 8.044], [-10.403, -1.214, 8.048], [-8.339, 2.476, 8.059], [-8.349, 0.056, 8.83], [-2.048, 3.645, 8.843], [-4.208, 0.019, 8.863], [-6.218, 3.631, 8.948], [-0.022, 0.03, 9.013], [-5.083, 3.864, 11.346], [-1.398, 0.262, 11.351], [-4.888, 0.248, 11.362], [-1.56, 3.864, 11.373], [-8.47, 3.902, 11.379], [-8.435, 0.263, 11.393], [-3.23, 2.062, 12.341], [-3.228, 5.687, 12.341], [-6.728, -1.571, 12.347], [-10.17, -1.573, 12.352], [-6.728, 2.099, 12.347], [-10.172, 2.106, 12.351], [-3.243, 3.874, 14.299], [-3.224, 0.263, 14.304], [-6.705, 0.263, 14.303], [-10.186, 0.263, 14.305], [-4.972, 2.068, 14.312], [-4.97, -1.543, 14.312], [-1.496, 5.68, 14.317], [-6.715, 3.875, 14.321], [-1.498, 2.069, 14.318], [-10.181, -3.347, 14.327], [-8.447, 2.07, 14.329], [-8.446, -1.54, 14.332], [-4.971, 3.875, 16.323], [-8.446, 3.875, 16.334], [-1.498, 0.263, 16.326], [-4.971, 0.263, 16.32], [-8.446, 0.264, 16.325], [-1.498, 3.875, 16.321], [-3.234, 5.681, 16.892], [-6.708, -1.542, 16.894], [-10.185, -1.541, 16.895], [-3.234, 2.069, 16.893], [-6.708, 2.069, 16.896], [-10.185, 2.068, 16.896], [-4.971, -1.542, 18.503], [-8.446, -1.541, 18.504], [-1.497, 2.071, 18.504], [-4.971, 2.07, 18.504], [-8.446, 2.069, 18.505], [-1.497, 5.681, 18.503], [-3.234, 0.265, 19.101], [-6.708, 0.265, 19.102], [-10.185, 0.264, 19.102], [-3.234, 3.876, 19.101], [-6.709, 3.876, 19.102], [-10.185, -3.347, 19.101], [-4.971, 0.264, 21.1], [-8.446, 0.265, 21.099], [-1.496, 3.876, 21.097], [-4.971, 3.876, 21.099], [-8.447, 3.877, 21.099], [-1.496, 0.265, 21.098], [-3.233, 5.682, 21.09], [-6.708, -1.541, 21.09], [-10.184, -1.541, 21.089], [-3.233, 2.07, 21.09], [-6.709, 2.071, 21.091], [-10.184, 2.071, 21.09], [-4.97, -1.541, 23.089], [-8.448, -1.541, 23.088], [-1.495, 2.071, 23.087], [-4.97, 2.07, 23.089], [-8.449, 2.072, 23.088], [-1.495, 5.682, 23.088], [-3.23, 0.266, 23.685], [-6.709, 0.264, 23.682], [-10.183, 0.264, 23.678], [-3.234, 3.877, 23.679], [-6.709, 3.876, 23.681], [-10.187, -3.347, 23.685], [-4.967, 0.265, 25.292], [-8.451, 0.264, 25.292], [-1.493, 3.877, 25.286], [-4.968, 3.876, 25.291], [-8.452, 3.877, 25.292], [-1.494, 0.265, 25.302], [-3.224, 2.078, 25.868], [-6.711, 2.071, 25.845], [-10.188, 2.066, 25.878], [-3.226, 5.676, 25.868], [-6.712, -1.542, 25.847], [-10.189, -1.535, 25.876]]}}, {"contact_face": "(010)", "contact_strains_percent": [1.3, -1.5], "area_angstrom2": 75.3, "formula": "Cd33S41Si60Ti36", "electron_barrier_eV": 0.09, "hole_barrier_eV": 2.07, "interface_energy_J_per_m2": -0.28, "rough_electron_barrier_at_the_opposite_face_eV": 0.24, "k_mesh": [4, 4, 1], "largest_force_eV_per_angstrom": 0.074, "relaxation_settled": true, "thickest_mixed_layer_angstrom": 0.0, "contact_atoms": 96, "contact_atoms_over_3.6_angstrom_from_the_semiconductors": 60, "structure_from_the_learned_potential": {"lattice_angstrom": [[0.0, 7.223, 0.0], [-10.426, -3.612, 0.0], [4.384, 3.802, 43.368]], "species": ["Si", "Si", "Si", "Si", "Si", "Si", "Si", "Si", "Si", "Si", "Si", "Si", "Ti", "Ti", "Ti", "Ti", "Ti", "Ti", "S", "S", "S", "S", "S", "Cd", "Cd", "Cd", "S", "S", "S", "S", "S", "Cd", "Cd", "Cd", "Cd", "Cd", "S", "S", "S", "S", "S", "Cd", "Cd", "Cd", "Cd", "Cd", "S", "S", "S", "S", "S", "Cd", "Cd", "Cd", "Cd", "Cd", "S", "S", "S", "S", "S", "Cd", "Cd", "Cd", "Cd", "Cd", "S", "S", "S", "S", "S", "Cd", "Cd", "Cd", "Cd", "Cd", "S", "S", "S", "S", "S", "Cd", "Cd", "Cd", "Cd", "Cd", "S", "S", "S", "S", "S", "S", "Ti", "Ti", "Ti", "Ti", "Ti", "Ti", "Si", "Si", "Si", "Si", "Si", "Si", "Si", "Si", "Si", "Si", "Si", "Si", "Ti", "Ti", "Ti", "Ti", "Ti", "Ti", "Si", "Si", "Si", "Si", "Si", "Si", "Si", "Si", "Si", "Si", "Si", "Si", "Ti", "Ti", "Ti", "Ti", "Ti", "Ti", "Si", "Si", "Si", "Si", "Si", "Si", "Si", "Si", "Si", "Si", "Si", "Si", "Ti", "Ti", "Ti", "Ti", "Ti", "Ti", "Si", "Si", "Si", "Si", "Si", "Si", "Si", "Si", "Si", "Si", "Si", "Si", "Ti", "Ti", "Ti", "Ti", "Ti", "Ti"], "cartesian_positions_angstrom": [[-4.712, 3.724, -15.522], [-8.185, 0.111, -15.508], [-8.179, 3.712, -15.492], [-2.983, 5.538, -15.49], [-9.917, 1.923, -15.486], [-6.452, -1.696, -15.48], [-4.713, 0.11, -15.5], [-6.445, 1.913, -15.488], [-1.242, 3.719, -15.447], [-1.231, 0.12, -15.423], [-2.962, 1.919, -15.417], [-9.933, -1.701, -15.395], [-3.063, 3.816, -13.521], [-9.88, 0.208, -13.493], [-6.421, 3.687, -13.493], [-6.46, 0.131, -13.495], [-3.042, 0.045, -13.482], [-9.83, -3.621, -13.464], [-8.14, -1.741, -12.583], [-1.27, 5.596, -12.591], [-4.724, -1.73, -12.587], [-8.15, 1.881, -12.541], [-4.647, 1.938, -12.573], [-1.243, 2.223, -11.549], [-9.22, 0.108, -10.786], [-4.206, 4.832, -10.219], [-2.19, 3.529, -9.155], [-0.009, 0.061, -9.167], [-4.113, -0.146, -8.916], [-6.17, 3.627, -8.996], [-8.381, 0.088, -8.524], [-1.919, 6.058, -8.052], [-8.391, 2.637, -8.075], [-4.218, 2.264, -8.038], [-0.056, 2.271, -7.996], [-6.248, -1.233, -8.0], [-10.426, -1.204, -5.5], [-6.256, -1.204, -5.5], [-8.341, 2.408, -5.5], [-2.085, 6.019, -5.5], [-4.17, 2.408, -5.5], [-8.341, 0.0, -4.666], [-4.17, 0.0, -4.666], [-6.256, 3.612, -4.666], [0.0, 0.0, -4.666], [-2.085, 3.612, -4.666], [-8.341, 0.0, -2.112], [-4.17, 0.0, -2.112], [-6.256, 3.612, -2.112], [0.0, 0.0, -2.112], [-2.085, 3.612, -2.112], [-10.426, -1.204, -1.277], [-6.256, -1.204, -1.277], [-8.341, 2.408, -1.277], [-2.085, 6.019, -1.277], [-4.17, 2.408, -1.277], [-10.426, -1.204, 1.277], [-6.256, -1.204, 1.277], [-8.341, 2.408, 1.277], [-2.085, 6.019, 1.277], [-4.17, 2.408, 1.277], [-8.341, 0.0, 2.112], [-4.17, 0.0, 2.112], [-6.256, 3.612, 2.112], [0.0, 0.0, 2.112], [-2.085, 3.612, 2.112], [-8.341, 0.0, 4.666], [-4.17, 0.0, 4.666], [-6.256, 3.612, 4.666], [0.0, 0.0, 4.666], [-2.085, 3.612, 4.666], [-10.426, -1.204, 5.5], [-6.256, -1.204, 5.5], [-8.341, 2.408, 5.5], [-2.085, 6.019, 5.5], [-4.17, 2.408, 5.5], [-8.303, 2.434, 8.061], [-6.292, -1.18, 8.062], [-4.138, 2.407, 8.068], [-0.028, 2.405, 8.069], [-2.084, 6.096, 8.081], [-2.082, 3.674, 8.807], [-6.215, 3.635, 8.83], [-8.378, 0.026, 8.828], [-10.386, 3.636, 8.947], [-4.21, 0.026, 8.939], [-5.46, 0.297, 11.341], [-9.106, 3.909, 11.342], [-8.969, 0.286, 11.362], [-5.601, 3.897, 11.361], [-2.068, 0.327, 11.367], [-2.072, 3.905, 11.386], [-7.285, 2.109, 12.308], [-7.277, -1.502, 12.308], [-3.794, 2.087, 12.319], [-0.342, 2.087, 12.319], [-0.343, 5.748, 12.321], [-3.792, 5.748, 12.321], [-7.288, 3.914, 14.292], [-7.276, 0.302, 14.292], [-0.329, 3.916, 14.296], [-3.808, 3.916, 14.296], [-3.803, 0.304, 14.313], [-0.334, 0.304, 14.313], [-9.021, 2.109, 14.318], [-5.543, -1.503, 14.317], [-9.02, -1.504, 14.319], [-5.544, 2.108, 14.318], [-2.069, 5.722, 14.33], [-2.069, 2.11, 14.334], [-2.068, 0.303, 16.309], [-2.068, 3.914, 16.3], [-5.546, 0.302, 16.3], [-5.545, 3.913, 16.295], [-9.018, 0.302, 16.295], [-9.017, 3.914, 16.3], [-3.808, 2.108, 16.937], [-3.808, 5.718, 16.938], [-7.282, 2.107, 16.934], [-7.281, -1.504, 16.934], [-0.329, 5.718, 16.938], [-0.329, 2.108, 16.938], [-3.805, 0.301, 18.493], [-3.805, 3.912, 18.493], [-7.279, 0.3, 18.491], [-7.279, 3.912, 18.491], [-0.328, 3.912, 18.494], [-0.327, 0.301, 18.494], [-5.542, 2.107, 19.116], [-5.542, -1.506, 19.116], [-9.015, 2.106, 19.116], [-9.014, -1.505, 19.116], [-2.065, 5.718, 19.118], [-2.065, 2.107, 19.117], [-5.542, 0.303, 21.085], [-5.542, 3.915, 21.085], [-9.015, 0.303, 21.086], [-9.015, 3.915, 21.085], [-2.066, 3.915, 21.084], [-2.065, 0.303, 21.084], [-3.805, 2.109, 21.123], [-3.804, 5.721, 21.122], [-7.279, 2.109, 21.122], [-7.279, -1.502, 21.122], [-0.327, 5.721, 21.123], [-0.328, 2.11, 21.123], [-3.808, 0.302, 23.09], [-3.808, 3.911, 23.09], [-7.278, 0.302, 23.091], [-7.279, 3.912, 23.092], [-0.325, 3.913, 23.09], [-0.324, 0.3, 23.09], [-5.546, 2.106, 23.73], [-5.545, -1.506, 23.727], [-9.012, 2.106, 23.729], [-9.013, -1.505, 23.728], [-2.067, 5.718, 23.711], [-2.068, 2.106, 23.712], [-5.544, 0.301, 25.288], [-5.545, 3.91, 25.288], [-9.007, 0.302, 25.288], [-9.008, 3.91, 25.287], [-2.068, 3.91, 25.266], [-2.064, 0.299, 25.266], [-7.272, 2.102, 25.931], [-7.276, -1.502, 25.908], [-0.322, 5.713, 25.897], [-0.332, 2.11, 25.885], [-3.797, 5.718, 25.888], [-3.806, 2.101, 25.908]]}, "structure_relaxed_in_r2scan": {"lattice_angstrom": [[0.0, 7.223, 0.0], [-10.426, -3.612, 0.0], [4.377, 3.808, 43.365]], "species": ["Si", "Si", "Si", "Si", "Si", "Si", "Si", "Si", "Si", "Si", "Si", "Si", "Ti", "Ti", "Ti", "Ti", "Ti", "Ti", "S", "S", "S", "S", "S", "Cd", "Cd", "Cd", "S", "S", "S", "S", "S", "Cd", "Cd", "Cd", "Cd", "Cd", "S", "S", "S", "S", "S", "Cd", "Cd", "Cd", "Cd", "Cd", "S", "S", "S", "S", "S", "Cd", "Cd", "Cd", "Cd", "Cd", "S", "S", "S", "S", "S", "Cd", "Cd", "Cd", "Cd", "Cd", "S", "S", "S", "S", "S", "Cd", "Cd", "Cd", "Cd", "Cd", "S", "S", "S", "S", "S", "Cd", "Cd", "Cd", "Cd", "Cd", "S", "S", "S", "S", "S", "S", "Ti", "Ti", "Ti", "Ti", "Ti", "Ti", "Si", "Si", "Si", "Si", "Si", "Si", "Si", "Si", "Si", "Si", "Si", "Si", "Ti", "Ti", "Ti", "Ti", "Ti", "Ti", "Si", "Si", "Si", "Si", "Si", "Si", "Si", "Si", "Si", "Si", "Si", "Si", "Ti", "Ti", "Ti", "Ti", "Ti", "Ti", "Si", "Si", "Si", "Si", "Si", "Si", "Si", "Si", "Si", "Si", "Si", "Si", "Ti", "Ti", "Ti", "Ti", "Ti", "Ti", "Si", "Si", "Si", "Si", "Si", "Si", "Si", "Si", "Si", "Si", "Si", "Si", "Ti", "Ti", "Ti", "Ti", "Ti", "Ti"], "cartesian_positions_angstrom": [[-4.713, 3.719, -15.55], [-8.177, 0.093, -15.54], [-8.176, 3.7, -15.527], [-2.978, 5.532, -15.521], [-9.916, 1.908, -15.511], [-6.45, -1.705, -15.508], [-4.717, 0.104, -15.522], [-6.439, 1.904, -15.518], [-1.238, 3.71, -15.451], [-1.227, 0.116, -15.449], [-2.963, 1.915, -15.45], [-9.927, -1.717, -15.427], [-3.088, 3.816, -13.557], [-9.825, 0.179, -13.53], [-6.434, 3.686, -13.546], [-6.478, 0.122, -13.537], [-3.042, 0.045, -13.532], [-9.816, -3.658, -13.516], [-8.137, -1.771, -12.622], [-1.309, 5.642, -12.564], [-4.748, -1.73, -12.62], [-8.104, 1.869, -12.57], [-4.615, 1.96, -12.578], [-1.171, 2.25, -11.649], [-9.271, 0.105, -10.795], [-4.189, 4.802, -10.285], [-2.205, 3.568, -9.082], [-0.014, 0.071, -9.127], [-4.117, -0.144, -8.929], [-6.165, 3.636, -8.981], [-8.367, 0.096, -8.52], [-1.928, 6.037, -8.062], [-8.386, 2.638, -8.09], [-4.214, 2.262, -8.049], [-0.067, 2.31, -8.019], [-6.238, -1.221, -8.013], [-10.426, -1.204, -5.5], [-6.256, -1.204, -5.5], [-8.341, 2.408, -5.5], [-2.085, 6.019, -5.5], [-4.17, 2.408, -5.5], [-8.341, 0.0, -4.666], [-4.17, 0.0, -4.666], [-6.256, 3.612, -4.666], [0.0, 0.0, -4.666], [-2.085, 3.612, -4.666], [-8.341, 0.0, -2.112], [-4.17, 0.0, -2.112], [-6.256, 3.612, -2.112], [0.0, 0.0, -2.112], [-2.085, 3.612, -2.112], [-10.426, -1.204, -1.277], [-6.256, -1.204, -1.277], [-8.341, 2.408, -1.277], [-2.085, 6.019, -1.277], [-4.17, 2.408, -1.277], [-10.426, -1.204, 1.277], [-6.256, -1.204, 1.277], [-8.341, 2.408, 1.277], [-2.085, 6.019, 1.277], [-4.17, 2.408, 1.277], [-8.341, 0.0, 2.112], [-4.17, 0.0, 2.112], [-6.256, 3.612, 2.112], [0.0, 0.0, 2.112], [-2.085, 3.612, 2.112], [-8.341, 0.0, 4.666], [-4.17, 0.0, 4.666], [-6.256, 3.612, 4.666], [0.0, 0.0, 4.666], [-2.085, 3.612, 4.666], [-10.426, -1.204, 5.5], [-6.256, -1.204, 5.5], [-8.341, 2.408, 5.5], [-2.085, 6.019, 5.5], [-4.17, 2.408, 5.5], [-8.309, 2.454, 8.043], [-6.29, -1.161, 8.042], [-4.14, 2.422, 8.047], [-0.029, 2.421, 8.048], [-2.085, 6.109, 8.062], [-2.084, 3.689, 8.837], [-6.217, 3.656, 8.86], [-8.379, 0.046, 8.857], [-10.394, 3.659, 8.988], [-4.203, 0.046, 8.978], [-5.438, 0.284, 11.355], [-9.124, 3.9, 11.354], [-8.948, 0.28, 11.376], [-5.618, 3.889, 11.374], [-2.066, 0.323, 11.386], [-2.071, 3.906, 11.4], [-7.284, 2.102, 12.348], [-7.279, -1.509, 12.348], [-3.788, 2.073, 12.357], [-0.346, 2.073, 12.358], [-0.346, 5.749, 12.357], [-3.79, 5.749, 12.357], [-7.29, 3.908, 14.308], [-7.271, 0.298, 14.308], [-0.327, 3.909, 14.309], [-3.809, 3.91, 14.308], [-3.801, 0.299, 14.329], [-0.334, 0.299, 14.33], [-9.02, 2.103, 14.331], [-5.542, -1.509, 14.329], [-9.017, -1.508, 14.329], [-5.544, 2.103, 14.33], [-2.068, 5.716, 14.345], [-2.068, 2.106, 14.348], [-2.068, 0.297, 16.334], [-2.068, 3.911, 16.326], [-5.544, 0.297, 16.324], [-5.545, 3.909, 16.321], [-9.017, 0.3, 16.322], [-9.017, 3.91, 16.325], [-3.807, 2.105, 16.928], [-3.807, 5.715, 16.929], [-7.28, 2.104, 16.926], [-7.281, -1.507, 16.925], [-0.329, 5.716, 16.929], [-0.329, 2.106, 16.928], [-3.806, 0.299, 18.492], [-3.806, 3.911, 18.492], [-7.281, 0.299, 18.489], [-7.28, 3.911, 18.488], [-0.328, 3.911, 18.492], [-0.329, 0.3, 18.492], [-5.543, 2.104, 19.108], [-5.545, -1.507, 19.109], [-9.017, 2.107, 19.108], [-9.016, -1.507, 19.109], [-2.068, 5.717, 19.11], [-2.067, 2.105, 19.109], [-5.544, 0.299, 21.081], [-5.543, 3.911, 21.081], [-9.017, 0.3, 21.081], [-9.016, 3.912, 21.082], [-2.068, 3.911, 21.08], [-2.067, 0.3, 21.081], [-3.806, 2.105, 21.109], [-3.806, 5.717, 21.111], [-7.28, 2.106, 21.108], [-7.28, -1.506, 21.11], [-0.329, 5.717, 21.109], [-0.328, 2.106, 21.11], [-3.807, 0.3, 23.082], [-3.807, 3.91, 23.082], [-7.28, 0.302, 23.083], [-7.28, 3.909, 23.084], [-0.326, 3.912, 23.082], [-0.328, 0.3, 23.084], [-5.546, 2.105, 23.707], [-5.547, -1.506, 23.705], [-9.013, 2.106, 23.706], [-9.012, -1.505, 23.704], [-2.066, 5.716, 23.69], [-2.07, 2.106, 23.689], [-5.547, 0.3, 25.27], [-5.546, 3.908, 25.272], [-9.01, 0.303, 25.272], [-9.014, 3.911, 25.272], [-2.07, 3.91, 25.251], [-2.068, 0.299, 25.25], [-7.277, 2.108, 25.892], [-7.279, -1.506, 25.863], [-0.327, 5.716, 25.85], [-0.331, 2.112, 25.843], [-3.805, 5.713, 25.848], [-3.81, 2.099, 25.859]]}}], "notes_on_the_results": {"notes": ["in cells 1 and 2 the two interfaces together are rich in the semiconductor's anions, as the search could choose among a face's endings and add atoms; a real contact with fewer to draw on could have another barrier", "at electron barriers under 0.18 eV the Fermi level is inside r²SCAN's own conduction band, whose electrons may hold the barrier up", "a negative interface energy may mean that the two crystals gain by reacting, or may come from where a free chemical potential was put in its range. The barrier is that of the arrangements found, and another search could give a different one", "the search could add or remove atoms at the chemical potentials given, as if from a reservoir, and the interface energy includes what that gained; had the two crystals been their only source, with pure elements left over, the same cells would give 0.91 J/m², or less if those elements reacted in turn", "the calculated gap is 0.2 to 0.4 eV narrower than the measured one"]}, "run_times": ["structure search with the learned potential PET-MAD, 3 runs (170 to 205 atoms): 1,005 to 1,036 s each on 16 vCPUs (AMD EPYC).", "r²SCAN relaxation in our DFT code, 2 runs (170 to 174 atoms): 180 to 204 s each on 16 vCPUs (AMD EPYC).", "r²SCAN single point in our DFT code (174 atoms): 1,770 s on 16 vCPUs (AMD EPYC).", "r²SCAN single point in our DFT code (170 atoms): 371 s on 16 vCPUs (AMD EPYC)."]}